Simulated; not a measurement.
{"material": "amorphous SiO₂/largely crystalline HfO₂ with an oxide layer of 75% Nb and 25% Sr", "family": "dipole layers between amorphous silica and largely crystalline hafnia", "design": {"dopant": "Sr", "codopant": "Nb", "share": 75}, "added_cations_1e14_per_cm2": {"Nb": 5.44, "Sr": 1.81}, "method": "Learned potentials made this structure. NEP89 quenched the two films, and PET-MAD relaxed them, and then, with every mass set to 25 u, melted the middle of the stack at 5000 K, held it at 3200 K for 4.5 ps, cooled it to 1400 K in 9 ps and then to 100 K, and relaxed it. r²SCAN at 500 eV (PAW, Γ point, dipole correction) then relaxed it for up to 12 steps, towards 0.12 eV/Å. Atoms tagged 0 stayed where the potentials put them, and those tagged 2 moved as one body. The undoped stacks' and crystalline oxides' values were calculated beforehand in the DFT code, with the same PAW files. A threshold shift is the vacuum step of a blank, which is the same stack with a layer of HfO₂, less this stack's.", "check_against_measurements": "This method missed its check: for six elements, differences between mean shifts were 0.32 V off, where 0.25 was allowed and predicting no change gives 0.44. That supports a large change's direction, and not its size. The other quantities are unchecked. No measured shift was compared for Nb. Measured with Sr alone, in other stacks: the most negative of five caps of unknown dose (Kirsch et al., Applied Physics Letters, 2008), whose shifts were 0.25 to 0.6 V in size (Sivasubramani et al., VLSI Symposium 2007).", "limits": "There is no silicon channel, gate metal or fixed charge, and the layer was put at the interface by hand. The potentials have no explicit long-range electrostatics. PET-MAD's energies favour large dipoles more than r²SCAN's do, so it probably exaggerates differences between layers. The slab's free faces can set its gap. The melt's height is fixed by an assumed volume for each oxide, which the added thickness mostly repeats.", "note": "This is one small glass. Its step scatters from glass to glass by 0.6 to 1.2 V, depending on the layer, so only the mean of many is a prediction. A state's shares are as the DFT code divides it among the atoms, and another division would give other shares.", "zero_of_the_shifts": "The blank only adds HfO₂ to HfO₂, which should shift nothing, yet its vacuum step lies 0.26 ± 0.05 V from that of the stack with no layer, for an unknown cause. So the zero of these shifts is unsure by about that much, and those from the blank were mostly more negative than the measured ones.", "threshold_shift_of_all_cells_V": {"mean": -0.516, "standard_error": 0.071, "cells": 128, "mean_from_the_stack_with_no_layer": -0.252}, "r2SCAN": {"vacuum_step_hafnia_less_silica_eV": -2.018, "slab_gap_eV": 3.553, "highest_filled_state_shares": {"O": 0.97, "Si": 0.02, "Hf": 0.0, "Nb": 0.01, "Sr": 0.0}, "lowest_empty_state_shares": {"O": 0.34, "Si": 0.0, "Hf": 0.06, "Nb": 0.6, "Sr": 0.0}, "threshold_shift_V": 0.357, "largest_force_left_eV_per_angstrom": 0.489, "dopants": {"Nb": {"effective_coordination_number": 4.41, "oxygen_bond_angstrom": 1.906, "share_of_its_oxygens_on_Si": 0.32, "share_of_its_oxygens_on_Hf": 0.44}, "Sr": {"effective_coordination_number": 6.88, "oxygen_bond_angstrom": 2.586, "share_of_its_oxygens_on_Si": 0.2, "share_of_its_oxygens_on_Hf": 0.6}}, "Si_O_Si_bridges": 42, "oxygens_on_one_Si": 12, "O_O_bonds": 0}, "structure_from_the_learned_potentials": {"cell_angstrom": [10.5, 10.5, 29.0], "elements": "O O O O O O Si O O O O Si O Si O O O O O O Si Si O O O Si O O Si Si O O Si O O O Si Si O O O Si O Si O Si O O O O O Si Si Si O O Si Si O Si O Si O Si O O O Si O O O Si O Hf Hf O O Hf O Hf Hf O O Hf O O Hf O O O O O Hf Hf Hf O O O O O O Hf O Hf O O O Hf O Hf O Hf Hf Hf O O Hf O O O O O O Hf O O O O O O O O Hf O O O Hf Hf O O Hf Hf O O O Nb O Nb Sr O O O Sr O O O O O Nb O Nb O O O Nb O O O Nb", "tags": "0111001010010010101010111001010000101100101101000110011100100100110111011222112211222222211111112221222212221112211111212111122211211221212221111111111111111111111111111", "positions_angstrom": [[5.513, 0.102, 5.389], [9.406, 0.752, 9.643], [5.634, 5.421, 12.405], [6.071, 7.183, 10.427], [1.048, 9.253, 6.153], [4.401, 6.578, 8.277], [4.298, 3.928, 9.518], [0.268, 1.223, 5.348], [5.204, 3.109, 13.71], [9.171, 1.807, 7.334], [7.974, 6.078, 5.22], [4.839, 4.005, 12.376], [6.774, 4.021, 6.198], [9.333, 6.546, 7.962], [7.937, 0.674, 11.998], [2.059, 8.61, 8.466], [9.942, 6.935, 12.048], [5.366, 3.629, 8.28], [9.477, 6.742, 9.539], [2.837, 3.448, 8.84], [5.022, 7.702, 9.283], [8.251, 4.642, 5.998], [5.056, 8.117, 12.719], [0.906, 8.374, 10.646], [3.258, 4.32, 12.606], [6.03, 10.327, 8.403], [4.247, 4.987, 6.235], [6.74, 0.098, 9.835], [10.263, 1.562, 8.486], [2.3, 8.869, 10.002], [8.074, 7.434, 7.407], [4.642, 2.486, 5.981], [9.298, 1.867, 5.714], [9.106, 3.44, 5.276], [1.392, 0.564, 12.817], [2.879, 0.58, 5.888], [8.022, 0.328, 13.587], [1.637, 6.611, 13.796], [4.71, 0.629, 7.862], [7.489, 8.835, 5.293], [4.023, 0.439, 12.526], [4.408, 0.924, 6.272], [0.726, 7.872, 14.325], [2.618, 0.789, 11.768], [7.22, 0.104, 7.35], [2.598, 5.285, 11.468], [5.75, 8.758, 8.166], [9.016, 5.047, 7.388], [2.831, 7.26, 6.332], [2.292, 2.241, 11.104], [2.455, 10.389, 10.438], [1.318, 0.357, 6.268], [1.547, 7.996, 7.059], [1.665, 3.22, 9.977], [2.111, 6.611, 12.231], [1.326, 4.605, 10.751], [7.268, 7.373, 5.973], [4.265, 6.544, 6.655], [9.391, 9.942, 13.712], [5.257, 3.793, 6.667], [1.049, 0.831, 7.805], [6.022, 6.971, 12.066], [5.643, 7.14, 6.013], [7.098, 10.354, 5.738], [5.006, 3.282, 10.885], [3.792, 8.248, 10.206], [0.276, 7.023, 7.341], [8.243, 0.02, 10.525], [3.756, 5.334, 10.294], [0.3, 2.858, 9.24], [8.124, 0.929, 5.076], [9.895, 7.795, 10.706], [2.213, 0.062, 20.189], [0.429, 1.984, 23.493], [0.43, 7.239, 23.492], [5.682, 3.137, 23.915], [0.203, 9.994, 18.361], [5.574, 3.593, 18.575], [9.183, 8.388, 23.916], [9.18, 9.824, 22.388], [0.333, 0.824, 19.768], [9.146, 4.82, 20.221], [2.174, 8.386, 23.918], [7.429, 7.24, 23.497], [7.429, 0.735, 21.907], [3.929, 0.734, 21.905], [2.18, 4.573, 22.395], [5.68, 8.388, 23.924], [9.18, 5.946, 23.865], [5.885, 2.057, 19.811], [5.591, 7.406, 20.188], [2.126, 7.403, 19.729], [7.519, 0.495, 16.341], [0.059, 5.734, 16.337], [7.547, 0.899, 19.76], [10.451, 7.354, 17.692], [7.433, 3.461, 22.1], [3.93, 5.986, 21.91], [0.433, 5.977, 21.912], [5.754, 2.542, 16.664], [0.431, 3.452, 22.103], [3.929, 7.237, 23.496], [5.677, 0.697, 23.862], [2.178, 9.822, 22.386], [3.625, 2.513, 18.814], [0.43, 8.701, 22.093], [2.182, 5.944, 23.866], [5.681, 4.577, 22.391], [1.107, 10.45, 15.732], [4.058, 0.826, 19.778], [7.215, 7.547, 18.26], [5.679, 9.825, 22.392], [9.183, 4.575, 22.394], [7.458, 6.097, 19.782], [0.406, 4.934, 18.367], [9.154, 2.088, 20.087], [2.248, 3.896, 18.102], [5.714, 10.019, 20.313], [2.178, 3.134, 23.923], [4.267, 7.449, 18.028], [3.93, 3.46, 22.106], [9.628, 3.993, 16.562], [2.261, 4.812, 20.156], [3.794, 6.254, 19.805], [2.183, 5.766, 16.824], [9.178, 0.694, 23.86], [3.93, 8.708, 22.107], [0.429, 0.727, 21.908], [5.675, 4.844, 20.249], [9.042, 10.005, 20.194], [7.428, 5.987, 21.912], [8.762, 9.588, 16.449], [9.107, 8.764, 18.271], [9.18, 3.136, 23.92], [5.678, 5.946, 23.864], [7.026, 10.055, 18.223], [7.43, 1.991, 23.489], [0.416, 6.357, 19.79], [7.429, 8.708, 22.105], [2.178, 0.692, 23.859], [3.929, 1.987, 23.491], [9.341, 3.478, 18.537], [3.057, 6.445, 14.541], [8.43, 4.647, 13.247], [0.784, 2.447, 18.631], [4.531, 9.497, 13.913], [9.151, 7.342, 19.922], [0.774, 9.827, 14.139], [7.529, 3.988, 15.369], [5.296, 5.245, 15.792], [8.162, 1.557, 14.702], [8.13, 1.821, 17.797], [2.145, 8.971, 17.532], [4.252, 0.66, 15.258], [6.677, 10.154, 14.307], [7.419, 7.215, 12.836], [7.407, 4.532, 18.332], [2.774, 9.176, 13.952], [5.648, 8.666, 18.758], [8.791, 8.994, 10.697], [4.047, 6.466, 16.141], [4.276, 10.032, 18.272], [4.098, 4.943, 18.212], [8.83, 6.37, 15.436], [8.945, 6.29, 13.53], [4.676, 8.222, 15.549], [0.574, 5.468, 14.289], [2.894, 3.122, 16.214], [4.377, 2.452, 15.373]]}, "structure_after_r2SCAN": {"cell_angstrom": [10.5, 10.5, 29.0], "elements": "O O O O O O Si O O O O Si O Si O O O O O O Si Si O O O Si O O Si Si O O Si O O O Si Si O O O Si O Si O Si O O O O O Si Si Si O O Si Si O Si O Si O Si O O O Si O O O Si O Hf Hf O O Hf O Hf Hf O O Hf O O Hf O O O O O Hf Hf Hf O O O O O O Hf O Hf O O O Hf O Hf O Hf Hf Hf O O Hf O O O O O O Hf O O O O O O O O Hf O O O Hf Hf O O Hf Hf O O O Nb O Nb Sr O O O Sr O O O O O Nb O Nb O O O Nb O O O Nb", "tags": "0111001010010010101010111001010000101100101101000110011100100100110111011222112211222222211111112221222212221112211111212111122211211221212221111111111111111111111111111", "positions_angstrom": [[5.513, 0.102, 5.389], [9.439, 0.738, 9.623], [5.627, 5.375, 12.349], [6.092, 7.121, 10.336], [1.048, 9.253, 6.153], [4.401, 6.578, 8.277], [4.298, 3.9, 9.488], [0.268, 1.223, 5.348], [5.283, 3.029, 13.555], [9.171, 1.807, 7.334], [7.974, 6.078, 5.22], [4.844, 3.949, 12.283], [6.774, 4.021, 6.198], [9.333, 6.546, 7.962], [7.999, 0.673, 11.917], [2.059, 8.61, 8.466], [10.095, 7.141, 12.077], [5.366, 3.629, 8.28], [9.537, 6.756, 9.547], [2.837, 3.448, 8.84], [5.025, 7.701, 9.254], [8.251, 4.642, 5.998], [5.149, 8.077, 12.629], [0.904, 8.583, 10.615], [3.255, 4.251, 12.499], [6.03, 10.327, 8.403], [4.247, 4.987, 6.235], [6.734, 0.116, 9.824], [10.263, 1.562, 8.486], [2.355, 8.947, 9.989], [8.074, 7.434, 7.407], [4.642, 2.486, 5.981], [9.298, 1.867, 5.714], [9.106, 3.44, 5.276], [1.171, 0.459, 12.639], [2.879, 0.58, 5.888], [8.056, 0.177, 13.448], [1.724, 6.515, 13.701], [4.71, 0.629, 7.862], [7.489, 8.835, 5.293], [3.794, 0.836, 12.868], [4.408, 0.924, 6.272], [1.03, 7.727, 14.589], [2.52, 0.875, 11.818], [7.22, 0.104, 7.35], [2.627, 5.276, 11.391], [5.75, 8.758, 8.166], [9.016, 5.047, 7.388], [2.831, 7.26, 6.332], [2.118, 2.27, 11.091], [2.703, 10.427, 10.506], [1.318, 0.357, 6.268], [1.547, 7.996, 7.059], [1.618, 3.26, 9.928], [2.169, 6.625, 12.128], [1.324, 4.675, 10.662], [7.268, 7.373, 5.973], [4.265, 6.544, 6.655], [9.324, 9.643, 13.534], [5.257, 3.793, 6.667], [1.049, 0.831, 7.805], [6.055, 6.897, 11.953], [5.643, 7.14, 6.013], [7.098, 10.354, 5.738], [5.003, 3.213, 10.815], [3.804, 8.225, 10.192], [0.276, 7.023, 7.341], [8.252, 0.015, 10.453], [3.804, 5.314, 10.254], [0.265, 2.906, 9.175], [8.124, 0.929, 5.076], [9.942, 7.878, 10.663], [2.115, -0.09, 19.863], [0.328, 1.823, 23.148], [0.329, 7.078, 23.146], [5.581, 2.976, 23.57], [0.139, 9.803, 18.027], [5.502, 3.404, 18.157], [9.083, 8.227, 23.571], [9.08, 9.663, 22.042], [0.248, 0.648, 19.414], [9.049, 4.659, 19.888], [2.074, 8.225, 23.572], [7.328, 7.079, 23.151], [7.328, 0.573, 21.562], [3.828, 0.573, 21.56], [2.079, 4.412, 22.05], [5.579, 8.227, 23.579], [9.079, 5.785, 23.52], [5.782, 1.893, 19.431], [5.495, 7.245, 19.905], [2.032, 7.2, 19.416], [7.368, 0.334, 16.082], [-0.016, 5.588, 16.052], [7.457, 0.766, 19.444], [10.371, 7.164, 17.428], [7.332, 3.3, 21.755], [3.829, 5.825, 21.564], [0.332, 5.816, 21.567], [5.629, 2.349, 16.241], [0.33, 3.29, 21.757], [3.828, 7.076, 23.151], [5.576, 0.535, 23.516], [2.078, 9.66, 22.041], [3.536, 2.348, 18.459], [0.329, 8.54, 21.748], [2.082, 5.783, 23.521], [5.58, 4.416, 22.045], [1.098, 10.353, 15.416], [3.957, 0.671, 19.437], [7.098, 7.385, 17.945], [5.578, 9.664, 22.047], [9.083, 4.414, 22.049], [7.352, 5.926, 19.439], [0.31, 4.74, 18.061], [9.082, 1.929, 19.764], [2.141, 3.668, 17.74], [5.61, 9.866, 19.996], [2.077, 2.972, 23.578], [4.173, 7.263, 17.753], [3.829, 3.298, 21.76], [9.538, 3.839, 16.229], [2.191, 4.606, 19.8], [3.704, 6.048, 19.473], [2.084, 5.476, 16.519], [9.078, 0.533, 23.515], [3.83, 8.547, 21.762], [0.328, 0.566, 21.563], [5.548, 4.666, 19.875], [8.949, 9.846, 19.845], [7.328, 5.826, 21.567], [8.634, 9.426, 16.197], [9.025, 8.6, 17.973], [9.079, 2.975, 23.575], [5.577, 5.785, 23.519], [6.901, 9.902, 17.943], [7.329, 1.829, 23.144], [0.308, 6.18, 19.45], [7.328, 8.547, 21.76], [2.078, 0.53, 23.513], [3.828, 1.825, 23.146], [9.237, 3.311, 18.198], [3.15, 6.101, 14.332], [8.492, 4.461, 12.866], [0.687, 2.249, 18.254], [4.38, 9.294, 13.855], [9.034, 7.172, 19.615], [0.716, 9.608, 13.901], [7.45, 3.771, 14.96], [5.447, 5.229, 15.651], [8.266, 1.373, 14.565], [7.984, 1.69, 17.521], [2.068, 8.773, 17.119], [4.246, 0.212, 15.335], [6.645, 10.095, 14.124], [7.505, 7.099, 12.604], [7.319, 4.374, 18.0], [2.681, 8.994, 13.325], [5.551, 8.508, 18.485], [8.752, 8.98, 10.598], [4.002, 6.167, 15.993], [4.164, 9.833, 17.987], [4.012, 4.769, 17.813], [8.77, 6.209, 15.12], [8.984, 6.094, 13.252], [4.366, 8.089, 15.347], [0.549, 5.407, 14.004], [2.895, 2.853, 15.824], [4.25, 2.026, 14.941]]}, "run_times": ["melt and quench of 2 cells with the learned potential PET-MAD, 64 runs (169 atoms): 2,205 to 4,944 s each on 4 vCPUs (AMD EPYC, Intel Xeon).", "r²SCAN relaxation, 128 runs (169 atoms): 111 to 1,099 s each on 16 vCPUs (AMD EPYC, Intel Xeon).", "HSE06 single point, 4 runs (169 atoms): 455 to 618 s each on 16 vCPUs (AMD EPYC)."]}